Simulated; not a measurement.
{"formula": "Sr6RhGa2", "space_group": "P-62m", "property": "optical response and colour of a metal", "method": {"name": "r²SCAN", "program": "dft", "known_error": "In our tests on 21 metals, its reflectance near 633 nm missed the measured one by 4 percentage points in the median, but by 19 to 28 in copper, TiN and AuAl₂, and in an earlier test by 38 in VN."}, "notes": ["The spectrum is that of independent particles, without local fields or spin–orbit coupling. The free electrons' damping isn't calculated, but taken as 0.1 eV. The transitions between bands are smeared by 0.1 eV, and their lifetimes, which would smooth peaks and dips, are left out.", "A reflectance is a flat surface's at normal incidence, and the colour is that of its mirror reflection in daylight. They and ε are means over polarisations. The film is free-standing and has that mean ε, and the sunlight is AM1.5G. The sphere is far smaller than the wavelength, and a value for a range is a mean over photon energy. The dip is the lowest clear local minimum from 390 to 750 nm, and its place is only rough.", "The lowest plasmon is taken as the first energy at which ε₁ rises through zero with an ε₂ under 2, or under 5 if that zero is sharp. The strongest peak of energy loss can lie far higher."], "values": {"unscreened_plasma_energy_of_free_electrons_eV": 1.89, "least_unscreened_plasma_energy_over_polarisations_eV": 1.33, "polarisation_of_plasmon_and_onset": "along c", "lowest_plasmon_eV": 5.63, "interband_onset_eV": null, "reflectance_percent": {"450 nm": 42, "550 nm": 54, "633 nm": 63, "650 nm": 64}, "permittivity_at_633_nm": {"ε1": -8.2, "ε2": 12}, "dip_in_reflectance": {"wavelength_nm": 410, "reflectance_percent": 36}, "interband_ε2": {"0.5 eV": 45, "0.75 eV": 33, "1 eV": 33, "1.25 eV": 22, "1.5 eV": 24, "2 eV": 11, "3 eV": 6.2, "5 eV": 3.9}, "plasmonic_quality_−ε1/ε2_at_633_nm": 0.7, "colour_CIELAB": {"L*": 79, "a*": -1, "b*": 11, "C*": 11}, "sunlight_absorbed_by_an_opaque_piece_percent": 43, "daylight_through_a_10_nm_film_percent": 40, "width_of_hyperbolic_range_eV": 0.0, "absorption_of_a_small_sphere_in_water_um2_per_um3": {"400 to 700 nm": 32, "700 to 1350 nm": 6.0}, "mean_interband_ε2_from_800_to_2500_nm": 30}, "structure": {"cell": {"a": 8.94, "c": 4.44}, "sites": [["Sr", "3f", 0.414, 0, 0], ["Sr", "3g", 0.7589, 0, 0.5], ["Rh", "1a", 0, 0, 0], ["Ga", "2d", "1/3", "2/3", 0.5]], "relaxed_in": "r²SCAN", "starting_structure": "a calculated one from the Alexandria database"}, "ground_state": {"method": "r²SCAN", "program": "dft", "energy_above_hull_meV_per_atom": 85, "magnetic_order": "none"}, "notes_on_the_results": {"notes": ["The free electrons' plasma energy is 1.89 eV (1.3 across c and 2.7 along c). The plasmon is given for light polarised along c, where the crystal conducts best. That polarisation's ε₁ first rises through zero at 1.37 eV, but with an ε₂ of 14 that is too damped to count as a plasmon. The lowest zero that is sharp, or has little loss, is the plasmon at 5.63 eV. By axis, the lowest plasmons are: none under 8 eV (a zero at 2.99 eV is too damped) across c and 5.63 eV (a zero at 1.37 eV is too damped) along c.", "Up to 8 eV, the mean ε₂ of the transitions between bands has local peaks of 9.3 at 3.2 eV and 3.9 at 5.1 eV. For light polarised along c, the ε₂ of the transitions between bands is already over 1 at 0.3 eV, the lowest energy that is looked at, so no onset is given. A clear window, in which it stays under 1 just above the plasmon, is looked for only where the plasmon lies under 5 eV.", "At 633 nm, depending on the polarisation, it reflects 61% across c and 66% along c, a contrast of 5 points.", "Between 0.5 and 5 eV, a small sphere of it in water absorbs with its most prominent peak at 3.88 eV, where its cross-section for each volume is 129 μm² per μm³ and ε is −2.6 + 2.7i for the polarisation that absorbs most. The sphere's plasmon needs ε₁ near −3.5 and a small ε₂.", "From 0.3 eV, the lowest energy that is looked at, to 1.37 eV, ε₁ is negative for one polarisation and positive for another, and that is the widest of several such stretches. But to count as hyperbolic it has to be larger in size than ε₂ in both, and no such range is 0.05 eV wide. Within that stretch it comes nearest at 0.30 eV, where ε is 33 + 62i across c and −23 + 76i along c."]}, "run_times": {"this_property": ["r²SCAN single point with independent-particle optics (9 atoms, 250 k-points, 170 bands, k·p interpolation between the k-points): 2.0 min on 4 vCPUs (AMD EPYC)."]}}